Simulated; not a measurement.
{"formula": "Ba2SrV2O8", "space_group": "R-3m", "property": "spin–orbit splittings at the band edges", "method": {"name": "r²SCAN with spin–orbit coupling", "program": "dft", "known_error": "In our tests on 11 semiconductors with no atom heavier than tellurium, r²SCAN's split-off energies were typically 5% under the measured ones (in Carrier and Wei, arXiv:cond-mat/0403409), while its gaps are usually too narrow, and its spin splittings have had only one test against measurement (Sakano et al., arXiv:1205.3005)."}, "notes": ["The bands, and so the gap, were made self-consistent with spin–orbit coupling, with no atom moved.", "The crystal has an inversion, which with time reversal keeps every level twofold, so no band's spins are split.", "Coordinates of k are in the reciprocal axes of the conventional cell.", "The remaining notes are on the crystal's structure and ground state.", "In our tests on thirteen oxides of pentavalent V, the gap in r²SCAN was from 13% narrower than the measured one to 30% wider, and more often wider."], "caution": "The crystal's structure or ground state is in some doubt; see the notes after the results.", "values": {"r²SCAN_gap_without_the_coupling_eV": 4.18, "r²SCAN_gap_with_the_coupling_eV": 4.17, "valence_top_at": "zone-boundary point k = (0, 0, 1.5)", "conduction_bottom_at": "zone-boundary point k = (0.5, 0, 0.5)", "valence_spin_splitting_meV": 0, "valence_spin_splitting_coefficient_α_eV_Å": 0, "conduction_spin_splitting_meV": 0, "conduction_spin_splitting_coefficient_α_eV_Å": 0}, "structure": {"cell": {"a": 5.742, "c": 21.05}, "sites": [["Ba", "6c", 0, 0, 0.2033], ["Sr", "3a", 0, 0, 0], ["V", "6c", 0, 0, 0.4037], ["O", "6c", 0, 0, 0.3237], ["O", "18h", 0.163, 0.837, 0.5694]], "relaxed_in": "r²SCAN", "starting_structure": "a calculated one from the Open Quantum Materials Database"}, "ground_state": {"method": "r²SCAN", "program": "dft", "energy_above_hull_meV_per_atom": 16, "magnetic_order": "none"}, "notes_on_the_results": {"notes": ["Without the coupling, neither edge is a threefold level that lies clear of the other bands, so no split-off energy is given.", "The remaining notes are on the crystal's structure and ground state.", "Another structure of this formula, one from the Materials Project in space group R3m, lies 7 meV per atom below the crystal."]}, "run_times": {"this_property": ["r²SCAN+SOC single point with band energies (13 atoms, 4×4×4 k-mesh, with a search for the band edges over many further k-points): 9 s on 16 vCPUs (AMD EPYC)."]}}